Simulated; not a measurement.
{"fragment": "CH2CH2OH", "formula": "C2H5O", "covered_by": "F*, 12 in the cell, or 11.6 a nm²", "face": "Ir(111)", "about": "Part of a network of reactions for the thermal atomic layer deposition of Ir on itself. The slab was cut from the crystal at rev-vdW-DF2's lattice (a = 3.859 Å), and is 11.1 Å thick, with its lowest 67% of atoms held. In rev-vdW-DF2's tests of this slab with Cl, CO and an adatom, a finer k-mesh than the energies' moved an energy of adsorption by up to 0.02 eV (1.0%), a wider cell (where the site was the same) by 0.05 eV (2.3%), and more held layers by 0.06 eV (2.9%), where the percentages are of those energies' mean size.", "method": "Plane-wave PAW DFT in our DFT code. rev-vdW-DF2 made the structures and vibrations, from starts that learned potentials proposed, and r²SCAN+rVV10, optB88-vdW and RPBE are single points on those structures. optB88-vdW is close kin to rev-vdW-DF2, so their agreement shows little. RPBE has no dispersion, so it binds large fragments too weakly, to the slab and to each other. A star marks what is adsorbed. Energies are electronic, with no zero-point energy unless they say so. PET-MAD ran with D3 dispersion. The slab is Ir96, with its lowest 64 atoms held, in a cell of 1.03 nm² by 27.5 Å, with a dipole correction. Its k-mesh is 2×2 shifted for structures and 3×3 shifted for energies, which are extrapolated from a Gaussian smearing of 0.2 eV. Each energy had a search for lower electronic states. rev-vdW-DF2's also tested for a magnet, and the other methods have spin only where it found one. In a bond or a structure the slab's atoms are marked (s) and the layer's (l), and z is from the slab's highest atom under the layer alone. Atoms count as bonded within 1.22 times the sum of their covalent radii plus 0.1 Å, and hollows of different stacking aren't told apart. Wavenumbers are with the slab held still, so by the reduced mass the stretch of a bond to one of its atoms is too low, by up to about half where that atom is much the lighter. The layer is held still too, so the stretch of a heavy atom's bond to one of its light atoms can be several times too low. The layer's copies are spectators, and whatever the equation names is added to them. Every structure has that same count, which stay whole on the slab but are arranged anew, and its energy is taken against the layer alone, as its own search arranged it, which needn't be the lowest way. What is added can squeeze the spectators into the rest of a small cell, which can cost more than on a wide face at this coverage. Only a metal atom that is added, bare or in a complex, may bond to spectators, and not if one of its ligands is their like. Any other bond to one counts as another species, and so as another step. Whether such a layer would form, or last at a process's temperature, isn't tested here.", "the_layer_alone_in_rev-vdW-DF2": {"copies_by_their_bonds": {"F to 1 Ir": 12}}, "known_errors": ["Against 9 binding energies of H, O and small molecules on Ru, Rh and Ir, derived from measurements, the mean absolute error was 0.33 eV (29% of the mean size) in rev-vdW-DF2, 0.49 (43%) in r²SCAN+rVV10, 0.33 (29%) in optB88-vdW and 0.29 (25%) in RPBE. In rev-vdW-DF2, all of them were too strong. RPBE's error is mostly that of NH₃ and two alkanes, which it binds too weakly or not at all. In rev-vdW-DF2, 7 differences between them of over 0.2 eV (0.61 on average) were 25% off, and 100% had the right sign. So rev-vdW-DF2 missed our pass mark (0.2 eV and 25%, with differences under 50% off and 85% right in sign). Trends between faces are barely tested. No measured case had a halogen, a precursor or a large ligand, or was on Mo or a compound.", "That check is of clean faces. Among spectators only two values were checked, water's binding among O on Ru and CO's barrier to burning among O on Rh (with 0.44 of a layer, against the measured 0.5), and the mean absolute error was 0.18 eV (20% of the mean size) in rev-vdW-DF2, 0.33 (37%) in r²SCAN+rVV10, 0.18 (21%) in optB88-vdW and 0.27 (30%) in RPBE. These are too few for a pass.", "A lower arrangement may exist. A fragment that is no step's reactant has seldom had such a start.", "Of 161 random states and tops on covered faces, a search twice as long from another seed found one lower by over 0.1 eV for 29 (18%), by 1.12 eV at most, and only a higher one for 25. It found one for 1 of the 2 that had none.", "In 14 random cases with no spin in the narrower cells, VASP's r²SCAN+rVV10 gave the saddles' heights over their two ends within 0.008 eV of this program's on average (1.0% of their mean size), and 0.04 eV at worst."], "search": "The learned potential PET-MAD relaxed 72 starts, and then 32 changes to the lowest. Some were set aside, as it bonded to a spectator (15 starts); it broke up (3 starts). Another learned potential relaxed the lowest again. DFT relaxed 4 of the proposed structures.", "reaction": "2 CH4(g) + H2O(g) → CH2CH2OH* + 2.5 H2(g)", "its_energy_eV": {"covered": {"rev-vdW-DF2": -0.15, "r²SCAN+rVV10": -0.33, "optB88-vdW": -0.21, "RPBE": 1.57, "range": "1.90 eV, 336% of their mean size (0.18 eV without RPBE)", "signs": "differ, but only by RPBE's"}, "clean": {"rev-vdW-DF2": 1.15, "r²SCAN+rVV10": 1.1, "optB88-vdW": 1.13, "RPBE": 2.41}}, "rise_from_the_clean_face_eV": {"rev-vdW-DF2": -1.3, "r²SCAN+rVV10": -1.43, "optB88-vdW": -1.33, "RPBE": -0.84, "range": "0.59 eV, 48% of their mean size (0.13 eV without RPBE)", "signs": "agree"}, "in_rev-vdW-DF2": {"bonded": "C to 1 Ir; O to 1 Ir", "bonded_on_the_clean_face": "C to 1 Ir; O to 1 Ir", "bonds_to_the_slab_Å": {"C1–Ir(s)": [2.12], "O7–Ir(s)": [2.12]}, "own_bonds_Å": {"C1–H2": 1.1, "C1–H3": 1.1, "C1–C4": 1.49, "C4–H5": 1.1, "C4–H6": 1.13, "C4–O7": 1.46, "O7–H8": 1.0}, "bader_charge_e": 0.28, "bader_charges_e": {"C1": -0.13, "H2": 0.14, "H3": 0.08, "C4": 0.41, "H5": 0.09, "H6": 0.04, "O7": -0.99, "H8": 0.64}, "work_function_eV": {"the_layer_alone": 8.29, "with_it": 7.27}, "wavenumbers_cm-1": "111 165 202 287 359 431 482 678 766 847 891 1014 1094 1112 1179 1246 1345 1359 1399 2648 2942 2953 3022 3200", "to_the_nearest_spectators_Å": ["H8–F(l) 1.78", "H8–F(l) 2.08", "H2–F(l) 2.16"], "structure_Å": "C1 0.00 0.00 2.14; H2 0.85 0.59 2.51; H3 -0.94 0.47 2.47; C4 0.09 -1.42 2.60; H5 0.07 -1.51 3.70; H6 1.03 -1.94 2.24; O7 -1.07 -2.14 2.09; H8 -1.01 -3.11 2.34; Ir(s) 0.11 0.20 0.02; Ir(s) -1.22 -2.11 -0.02; F(l) 0.13 -4.42 1.93; F(l) -2.54 -4.44 1.90; F(l) 2.88 0.19 1.91"}, "run_times": ["a search for a fragment's layers with the learned potential PET-MAD (118 atoms): 2,085 s on 16 vCPUs (AMD EPYC).", "anneals by molecular dynamics, and relaxations with a learned potential, and not DFT (108 atoms): 127 s on one shared H100.", "relaxations with a learned potential, and not DFT, 2 runs (108 to 116 atoms): 1 to 2 s each on one shared H100.", "rev-vdW-DF2 relaxation of a slab in our DFT code, 8 runs (108 to 116 atoms): 71 to 503 s each on 16 vCPUs (AMD EPYC, Intel Xeon).", "rev-vdW-DF2 single point on a slab in our DFT code, with a search for lower electronic states, 3 runs (108 to 116 atoms): 63 to 1,287 s each on 16 vCPUs (AMD EPYC, Intel Xeon).", "a search for a fragment's poses with the learned potential PET-MAD (104 atoms): 1,037 s on 16 vCPUs (AMD EPYC).", "a search for a fragment's poses among spectators with the learned potential PET-MAD (116 atoms): 905 s on 16 vCPUs (Intel Xeon).", "r²SCAN+rVV10 single point on a slab in our DFT code, with a search for lower electronic states, 2 runs (108 to 116 atoms): 259 to 305 s each on 16 vCPUs (AMD EPYC).", "optB88-vdW single point on a slab in our DFT code, with a search for lower electronic states, 2 runs (108 to 116 atoms): 67 to 97 s each on 16 vCPUs (AMD EPYC).", "RPBE single point on a slab in our DFT code, with a search for lower electronic states, 2 runs (108 to 116 atoms): 52 to 80 s each on 16 vCPUs (AMD EPYC).", "rev-vdW-DF2 force constants of an adsorbate by finite differences in our DFT code, 2 runs (116 atoms): 714 to 1,189 s each on 16 vCPUs (AMD EPYC, Intel Xeon)."]}